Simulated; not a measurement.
{"formula": "CaZnSi3O8", "space_group": "P-1", "property": "vacancy", "of": {"defect": "O vacancy", "site": ["O", "2i", 0.2656, 0.8446, 0.3468], "charge": 0}, "method": {"name": "r²SCAN supercell, relaxed in a fixed cell", "program": "dft", "known_error": "In 25 pure metals the vacancy's energy was 0.3 eV from the measured one on average and up to 1.1 eV off, and O's in twelve oxides 0.8 eV and up to 1.9; no alloy or metallic compound was checked, and of magnetic compounds only two oxides, whose O vacancies were 0.3 and 0.9 eV too high."}, "notes": ["It is in a supercell of 104 atoms that repeats every 11.2 Å.", "In the compound the chemical potential of O is at most its element's, and wherever it is lower, the vacancy costs less by as much.", "Only the neutral defect was calculated, though in a crystal with a gap a charged one may cost less.", "An element's sites are numbered in the order in which the structure lists them.", "The remaining notes are on the crystal's structure and ground state.", "The gap in r²SCAN is typically 20 to 30% too narrow, by our tests."], "structure": {"cell": {"a": 7.214, "b": 8.117, "c": 7.963, "alpha": 53.88, "beta": 73.66, "gamma": 63.74}, "sites": [["Ca", "2i", 0.1484, 0.2241, 0.0454], ["Zn", "2i", 0.2057, 0.6754, 0.6367], ["Si", "2i", 0.2483, 0.3336, 0.3399], ["Si", "2i", 0.3084, 0.9181, 0.7771], ["Si", "2i", 0.3687, 0.7246, 0.2213], ["O", "2i", 0.0492, 0.4038, 0.2271], ["O", "2i", 0.175, 0.791, 0.8045], ["O", "2i", 0.2315, 0.1714, 0.589], ["O", "2i", 0.2656, 0.8446, 0.3468], ["O", "2i", 0.2738, 0.5418, 0.2985], ["O", "2i", 0.2826, 0.9293, 0.9825], ["O", "2i", 0.3845, 0.3696, 0.7913], ["O", "2i", 0.4448, 0.2026, 0.2489]], "relaxed_in": "r²SCAN", "starting_structure": "a measured one from the Crystallography Open Database"}, "values": {"formation_energy_with_its_atom_put_in_its_element_eV": 5.11, "the_same_with_no_atom_moved_eV": 5.87, "element_as": "O₂ molecules", "change_of_net_moment_muB": 0.0}, "ground_state": {"method": "r²SCAN", "program": "dft", "energy_above_hull_meV_per_atom": 4, "magnetic_order": "none"}, "notes_on_the_results": {"notes": ["Of the sites that DFT relaxed, the cheapest is O4.", "Relaxing moves the nearest atoms: 1 Si by 0.14 Å inwards; 1 Zn by 0.29 Å inwards. The distances that shorten by 0.4 Å or more, to under 3.6 Å, are 1 Si–Zn from 3.03 to 2.46 Å and 1 O–Zn from 3.92 to 3.47 Å.", "The crystal's gap in r²SCAN is 4.83 eV, and the vacancy leaves 2.0 electrons in it, about 0.9 eV above the valence band.", "A learned potential (PET-OMat) gave DFT its first guesses, and found no other low minimum by pushing the atoms around this vacancy. From the undistorted crystal, DFT reached the same energy. Also relaxed: O7, 0.08 eV higher (its largest move is Zn's 0.48 Å, its shortest new contact is Si–Zn at 2.47 Å and its highest filled level lies about 0.9 eV above the valence band); O2, 0.10 eV higher (its largest move is Zn's 0.43 Å, its shortest new contact is Si–Zn at 2.45 Å and its highest filled level lies about 0.8 eV above the valence band); O3, 0.45 eV higher (its largest move is O's 0.33 Å and its shortest new contact is Si–Si at 2.44 Å); O1, 0.54 eV higher; O5, 0.55 eV higher; O8, 0.59 eV higher; O6, 0.85 eV higher.", "The remaining notes are on the crystal's structure and ground state.", "The crystal's relaxation began in space group P-1 with 52 atoms in the primitive cell, and ended within 0.03 Å of a smaller cell in that group."]}, "run_times": {"this_property": ["The learned potential PET-OMat, relaxations of a supercell with a vacancy (103 atoms, 8 defect positions): 4.6 min on 16 vCPUs (AMD EPYC).", "r²SCAN relaxation in a fixed cell, 17 runs (4 k-points): from 23 s to 42 s (both of those: 103 atoms, 7 steps) on 16 vCPUs (AMD EPYC), summing to 8.8 min.", "r²SCAN single point, 44 runs: from 10 s (26 atoms, 48 k-points) to 41 s (103 atoms, 12 k-points) on 16 vCPUs (AMD EPYC), summing to 19 min.", "r²SCAN single point (26 atoms, 16 k-points): 11 s on 4 vCPUs (AMD EPYC).", "Together these used 8.7 vCPU-hours.", "Its runs, timed or not, include those on the perfect crystal, but not any shared ones behind its element's energy."]}}